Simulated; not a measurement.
{"material": "amorphous Ag₁₃P₉Te₇₃Se₅", "nominal_atomic_percent": {"Ag": 13.0, "P": 9.0, "Se": 5.0, "Te": 73.0}, "how_its_cells_were_made": "The learned potential PET-MAD-S 1.6 cooled 6 melts of about 100 atoms (starting temperature 1200 to 1300 K) at 13 to 14 K/ps, under 1 GPa and with its pressure corrected to DFT's, to 45% of their starting temperature, and then to 300 K in a few ps. VASP, in r²SCAN+rVV10 without spin, then relaxed each glass's atoms and volume at 0 K. The melts were cooled under a load, which was chosen to bring six trial glasses near their measured densities. So fast a quench leaves more disorder than a real glass has, and the composition may really crystallise or unmix.", "cell": "Number 3 of 6. One cell's values scatter about the glass's.", "atoms_in_the_cell": {"Ag": 13, "P": 9, "Se": 5, "Te": 73}, "structure": {"method": "A learned potential's quench, last relaxed in r²SCAN+rVV10 by our DFT code.", "cubic_cell_side_angstrom": 14.663, "positions_angstrom": {"Ag": [[7.9, 2.23, 6.16], [12.29, 4.91, 6.72], [1.03, 2.52, 5.96], [2.52, 11.81, 2.83], [6.54, 6.25, 5.47], [2.42, 3.17, 11.5], [11.48, 8.98, 7.02], [2.42, 9.19, 14.46], [10.27, 12.5, 2.54], [2.71, 5.93, 5.34], [8.39, 9.17, 10.55], [12.96, 8.02, 12.2], [3.94, 14.01, 3.97]], "P": [[0.76, 13.37, 6.11], [10.98, 12.27, 11.64], [8.13, 5.36, 3.84], [8.18, 1.14, 12.23], [2.07, 13.36, 9.38], [2.65, 13.67, 7.25], [12.08, 12.56, 13.56], [0.26, 7.9, 8.44], [11.72, 9.65, 3.24]], "Se": [[2.86, 4.4, 9.15], [4.34, 5.65, 12.38], [8.98, 3.25, 3.98], [7.78, 7.66, 13.31], [8.24, 8.81, 3.06]], "Te": [[1.2, 7.51, 3.2], [13.87, 4.05, 9.62], [4.45, 10.9, 0.91], [1.57, 7.15, 10.46], [11.87, 3.26, 0.82], [10.68, 5.45, 4.31], [9.12, 11.18, 8.71], [5.56, 14.07, 1.4], [0.01, 11.15, 7.09], [7.81, 10.43, 0.42], [5.41, 9.27, 3.85], [8.39, 6.63, 9.32], [6.67, 12.43, 9.68], [7.67, 6.02, 1.49], [2.37, 9.72, 11.47], [2.78, 6.66, 1.07], [10.31, 0.57, 9.06], [6.61, 2.04, 1.62], [13.95, 0.54, 7.06], [4.27, 14.08, 10.35], [14.27, 4.57, 1.25], [2.51, 9.6, 4.57], [1.83, 13.5, 13.47], [2.31, 3.63, 3.78], [14.6, 5.96, 13.44], [14.27, 9.23, 0.53], [7.4, 9.92, 6.92], [4.98, 6.21, 2.88], [10.88, 5.9, 12.75], [5.26, 5.51, 8.99], [5.46, 3.51, 6.44], [12.78, 11.89, 3.81], [0.99, 0.95, 9.66], [6.74, 2.56, 10.64], [11.95, 11.75, 6.93], [12.58, 7.95, 9.36], [2.35, 0.87, 0.6], [5.25, 8.01, 12.95], [12.74, 7.9, 4.75], [5.06, 3.96, 14.47], [13.49, 14.53, 12.85], [8.05, 12.7, 13.48], [10.67, 9.83, 0.31], [12.24, 0.88, 4.62], [8.67, 2.46, 14.32], [4.61, 2.12, 4.12], [1.4, 14.44, 3.09], [10.71, 6.06, 0.91], [0.27, 5.91, 6.91], [11.22, 5.19, 9.24], [3.18, 2.17, 7.87], [14.41, 3.39, 12.28], [10.3, 13.93, 0.19], [9.0, 14.32, 6.3], [7.57, 13.21, 3.19], [9.09, 3.01, 8.63], [5.59, 9.54, 10.6], [4.53, 7.32, 7.01], [13.05, 12.1, 10.21], [6.57, 14.44, 7.59], [3.54, 11.34, 7.2], [0.01, 11.77, 1.55], [4.25, 12.18, 12.98], [9.6, 10.5, 4.46], [5.53, 12.12, 5.12], [14.41, 10.48, 12.39], [8.13, 5.3, 12.12], [8.93, 7.62, 6.68], [13.1, 0.57, 0.9], [10.58, 9.79, 12.16], [4.59, 1.93, 12.62], [10.56, 1.58, 11.75], [13.28, 3.44, 4.54]]}}, "density": {"method": "The volume that VASP's r²SCAN+rVV10 gave after the learned potential's quench.", "known_error": "It was about 4% under the measured density in 32 chalcogenide glasses and films.", "g_per_cm3": 6.0}, "thermal_conductivity": {"method": "Calculated by the harmonic theory of Allen and Feldman, in r²SCAN+rVV10 without spin, by our plane-wave PAW DFT code. That relaxed the cell's atoms again at its volume, to 0.003 eV/Å, and found its force constants by perturbation theory, at 420 eV and Γ. They were interpolated to 4×4×4 wavevectors. The long-ranged forces of the Born charges are left out in this cell, where the filled and empty levels at that k-point, which may be a defect's, lie within 0.5 eV, and the levels there are smeared by 0.05 eV. A mode's diffusivity sums its couplings to the others by the heat flux, and we gave that sum's delta function a Gaussian's standard deviation of 0.29 meV, which is four spacings of the lower half of the modes. The modes have Bose–Einstein statistics, and the structure is frozen at every temperature. Anharmonicity, the long free paths of sound waves, any electrons' heat and a film's interfaces are left out.", "known_error": "It usually reads low, and it failed its check on changes. For about 35 chalcogenide glasses and films at room temperature, it gave a median of about 0.75 of the measured value, and 0.6 to 1.15 for eight in ten. Most bulk selenides read about 0.7, as did Ge₂Sb₂Te₅, the best-measured film, while one laboratory's films and two Te-rich glasses mostly read high. It followed the changes among bulk Ge–Ga–Se glasses, but among like tellurides it did worse than assuming none. Other temperatures are unchecked, and many such glasses soften or crystallise below 600 K.", "at_300_k_w_per_m_k": 0.157, "along_x_y_and_z_at_300_k_w_per_m_k": [0.167, 0.149, 0.154], "by_temperature_w_per_m_k": {"100 K": 0.148, "150 K": 0.153, "200 K": 0.155, "250 K": 0.156, "300 K": 0.157, "400 K": 0.157, "500 K": 0.157, "600 K": 0.158}}, "run_times": ["r²SCAN+rVV10 relaxation, perturbation theory and Allen–Feldman sums in our DFT code (100 atoms): 3,863 s on 16 vCPUs (AMD EPYC)."]}